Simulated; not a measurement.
{"formula": "ZnCr2S4", "space_group": "Fd-3m", "property": "relaxed structure and ground state", "method": {"name": "r²SCAN", "program": "VASP 6.6.1", "in_general": "The crystal is relaxed with density functional theory in VASP, a plane-wave PAW code, using r²SCAN, a meta-GGA functional, with spin. DFT starts from a learned potential's guess (PET-MAD or PET-OMat) where that lies near the starting structure, and from the starting structure too where the guess goes far. A few collinear magnetic orders are tried wherever a moment survives, and the relaxation keeps the starting symmetry unless such an order lowers it. All this is at 0 K, for perfectly ordered crystals, without zero-point energy, spin–orbit coupling, a Hubbard U or long-range dispersion forces. VASP gives the energies, forces and stresses, and our own optimiser moves the atoms and the cell, with the stress corrected for the finite cutoff."}, "caution": "Some of these results are doubtful; see the notes after them.", "values": {"volume_Å3_per_atom": 17.89, "density_g_per_cm3": 3.95, "formation_energy_eV_per_atom": -1.082, "cohesive_energy_eV_per_atom": 3.96, "band_gap_eV": 0.96, "least_direct_gap_eV": 1.09, "magnetic_order": "ferromagnetic", "net_spin_moment_μB_per_formula_unit": 6.0, "largest_atomic_spin_moment_μB": 2.77}, "structure": {"origin_choice": 2, "cell": {"a": 10.006}, "sites": [["Zn", "8a", 0.125, 0.125, 0.125], ["Cr", "16d", 0.5, 0.5, 0.5], ["S", "32e", 0.2596, 0.2596, 0.2596]], "relaxed_in": "r²SCAN", "starting_structure": "a measured one from the Crystallography Open Database", "before_relaxation": {"space_group": "Fd-3m", "origin_choice": 2, "cell": {"a": 9.974}, "sites": [["Zn", "8a", 0.125, 0.125, 0.125], ["Cr", "16d", 0.5, 0.5, 0.5], ["S", "32e", 0.2596, 0.2596, 0.2596]]}}, "measured": ["Measured at an unlisted temperature: a = 9.974 Å (Wittlinger et al., Physics and Chemistry of Minerals, 1997; COD 9006521). The relaxed volume is 1.0% larger. In the measured cell, the relaxed fractional coordinates put every atom within 0.01 Å of its measured place."], "notes_on_the_results": {"notes": ["Relaxed ZnCr₂S₄: space group Fd-3m, 14 atoms in the primitive cell, 17.89 Å³ per atom, 3.95 g/cm³", "Neighbours: Zn has 4 S at 2.33 Å [ZnS₄ tetrahedron]. Cr has 6 S at 2.41 Å [CrS₆ octahedron, angles 85 to 95°]. S has 1 Zn at 2.33 Å and 3 Cr at 2.41 Å. The shortest Cr–Cr distance is 3.54 Å.", "Formation energy: −1.082 eV per atom, from hcp Zn (space group P6_3/mmc), antiferromagnetic bcc Cr (space group Im-3m) and orthorhombic S₈ (space group Fddd).", "Magnetism: undecided, since the lowest states are too close to rank with confidence. One has opposed spins and no net moment, and the results here are for another, which is ferromagnetic, with a net moment of 6.00 μB per formula unit (μ₀M = 0.558 T). The moments within atomic spheres, whose radii are about 0.4 of each atom's shortest bond and so grow with it, are Cr 2.77, S −0.05 μB.", "This is the lowest state found from seven collinear starts. On the structure relaxed from parallel spins, rougher runs with fewer k-points give the states these energies in meV per Cr, by the share of Cr–Cr pairs that are opposed: parallel, 0; 1/4 at 3.54 Å and half at 6.13 Å, +2.7; 1/3 at 3.54 Å and 2/3 at 6.13 Å, +3.1; 2/3 at 3.54 Å and 1/3 at 6.13 Å, +16.0. With each relaxed and with the full k-points, the best other state lies 0.4 meV per Cr higher. The gap depends on the order: in r²SCAN and on the same k-points, the other state, with opposed spins and no net moment, has a gap that is 0.72 eV wider. The list leaves out further states, from +18.0 up.", "Band gap (r²SCAN): 0.96 eV, from the top of the valence bands at a point near k = (0.42, 0.42, 0) in the majority spin to the bottom of the conduction bands at Γ in the other. The least direct gap within one spin is 1.09 eV, at Γ. Here k is in the reciprocal axes of the conventional cell."]}, "run_times": {"this_calculation": ["VASP, r²SCAN single point, 10 runs: from 2.1 min (14 atoms, 3×3×3 k-mesh, spin-polarised, light settings) to 26 min (28 atoms, 32 k-points, spin-polarised, light settings) on 4 vCPUs (AMD EPYC), summing to 1.8 h.", "VASP, r²SCAN single point, 2 runs (28 atoms, 64 k-points, spin-polarised): 16 to 20 min each on 16 vCPUs (AMD EPYC).", "The learned potential PET-OMat, finite-difference Hessian to precondition DFT's relaxation, 3 runs: from 11 s (28 atoms) to 13 s (14 atoms) on 4 vCPUs (AMD EPYC), summing to 35 s.", "VASP, r²SCAN relaxation, 3 runs (spin-polarised): from 5.3 min (14 atoms, 4×4×4 k-mesh, 2 steps) to 21 min (28 atoms, 18 k-points, 3 steps) on 16 vCPUs, summing to 43 min.", "VASP, r²SCAN single point with band energies (14 atoms, 128 k-points, bands at 38 k-points, spin-polarised): 8.2 min on 16 vCPUs (Intel Xeon).", "Together these used 31 vCPU-hours."]}}